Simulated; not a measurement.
{"formula": "CsAlMo2O8", "space_group": "P-3m1", "property": "relaxed structure and formation energy", "method": {"name": "r²SCAN", "program": "dft", "known_error": "On oxides and halides in our tests, it missed measured formation enthalpies by 0.07 eV per atom and volumes by 1% on average. Its competing phases and elements may have used any of our builds. Put on one zero, their energies agreed within 0.13 meV per atom in nine of ten, but about one magnetic run in fifty ended in another state."}, "notes": ["The hull is built from a list of measured and predicted phases of these elements, in the same method. Most of those were relaxed by a learned potential and then loosely by DFT, which in a few left the potential's cell as it was.", "In our tests the cohesive energies of 22 transition metals missed by 0.4 eV per atom on average, and a compound carries its elements' errors in proportion.", "A label such as O1 counts that element's sites, in the structure's order.", "The formation energy is relative to bcc Cs, fcc Al, bcc Mo and O₂ molecules.", "Our list of phases has no other structure of this formula, so none was compared.", "In a wide-gap oxide of Ti, V, Nb, Ta, Mo or W, the gap in r²SCAN is typically 0 to 15% below the measured edge of absorption, by our tests."], "caution": "Some of these results are doubtful; see the notes after them.", "structure": {"cell": {"a": 5.579, "c": 8.07}, "sites": [["Cs", "1a", 0, 0, 0], ["Al", "1b", 0, 0, 0.5], ["Mo", "2d", "1/3", "2/3", 0.2957], ["O", "2d", "1/3", "2/3", 0.0821], ["O", "6i", 0.1584, 0.8416, 0.3629]], "relaxed_in": "r²SCAN", "before_relaxation": {"source": "a measured one from the Crystallography Open Database", "space_group": "P-3m1", "cell": {"a": 5.551, "c": 8.037}, "sites": [["Cs", "1a", 0, 0, 0], ["Al", "1b", 0, 0, 0.5], ["Mo", "2d", "1/3", "2/3", 0.296], ["O", "2d", "1/3", "2/3", 0.0818], ["O", "6i", 0.1585, 0.8415, 0.3623]]}}, "values": {"formation_energy_eV_per_atom": -2.452, "energy_above_hull_meV_per_atom": 0, "cohesive_energy_eV_per_atom": 5.64, "band_gap_eV": 4.36, "gap_is_direct": true, "least_direct_gap_eV": 4.36, "density_g_per_cm3": 3.66, "volume_Å3_per_atom": 18.13, "magnetic_order": "none", "dimensions_of_bonding": 3, "is_polar": false, "nearest_neighbours_Å": {"Mo–O": 1.72, "Al–O": 1.89, "Cs–O": 3.29}, "neighbours": {"Cs": "12 O (6 at 3.29 and 6 at 3.30 Å)", "Al": "6 O at 1.89 Å [AlO₆ octahedron]", "Mo": "4 O (1 at 1.72 and 3 at 1.78 Å) [MoO₄ tetrahedron]", "O1": "1 Mo at 1.72 Å and 3 Cs at 3.29 Å", "O2": "1 Mo at 1.78 Å, 1 Al at 1.89 Å (Mo–O–Al 162°) and 1 Cs at 3.30 Å"}, "shortest_distances_of_other_pairs_Å": {"Al–Mo": 3.62}, "lowest_mixture_of_other_formulas": [{"formula": "Cs2Mo3O10", "space_group": "C2/c", "share_of_atoms": 0.625, "formation_energy_eV_per_atom": -2.223, "structure_is_from": "the Materials Project"}, {"formula": "Al2Mo3O12", "space_group": "Pbcn", "share_of_atoms": 0.236, "formation_energy_eV_per_atom": -2.462, "structure_is_from": "the Materials Project"}, {"formula": "Al2O3", "space_group": "R-3c", "share_of_atoms": 0.139, "formation_energy_eV_per_atom": -3.308, "structure_is_from": "the Materials Project"}], "energy_above_that_mixture_meV_per_atom": -21}, "measured": ["Measured at 295 K: a = 5.551 Å and c = 8.037 Å (Tomaszewski et al., Acta Crystallographica E, 2002; COD 2201257). The relaxed volume is 1.4% larger. In the measured cell, the relaxed fractional coordinates put every atom within 0.01 Å of its measured place.", "Measured: volume 17.87 Å³/atom (diffraction)."], "notes_on_the_results": {"notes": ["A learned potential took the relaxation's first steps, and DFT finished it. Its relaxation looked for no distortion of lower symmetry, except any that an order of spins or orbitals brings. A separate calculation of its harmonic phonons, in the same method, gave an imaginary mode. That may mean that the crystal would distort at 0 K. These values are for the structure as given.", "Through its 6 O, Al shares corners with 6 Mo. Through its 4 O, Mo shares corners with 3 Al. That count leaves out Cs.", "The relaxed crystal is itself among the listed phases, one from the Materials Project, and the Materials Project or the COD lists a sample in its space group.", "No moments survive from a start with parallel spins.", "The band gap is direct, at Γ."]}, "run_times": {"relaxation_and_ground_state": ["r²SCAN single point, 2 runs (12 atoms): 9 s (48 k-points, spin-polarised) and 11 s (240 k-points) on 4 vCPUs (AMD EPYC).", "r²SCAN relaxation (12 atoms, 48 k-points, 6 steps): 10 s on 4 vCPUs (AMD EPYC).", "r²SCAN single point with band energies, 2 runs (12 atoms, 48 k-points): 6 s (bands at 7 k-points) and 9 s (bands at 38 k-points) on 4 vCPUs (AMD EPYC).", "Together these used 3.0 vCPU-minutes."]}}